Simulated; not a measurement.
{"series": "Ir on C's site in different crystals, at a charge of +1, as a scatterer of heat", "what_changes": "the host, in order of its own conductivity", "about": "These values are gathered from the members' own records, and the series may have further members that aren't given here. A pair of members is compared in the methods that have both. The methods disagree on it if two put it in opposite orders, each by more than any stated margin, and it's otherwise too close to tell if one is within that margin. Signs are counted likewise. A percentage is null where the mean size is within the margin. Agreement between methods doesn't show that they're right.", "quantities": [{"quantity": "the thermal resistivity that 1e20 defects per cm³ add at 300 K, in m K/kW", "methods_and_checks": ["Each value is from VASP's force constants in that method, our T-matrix for one defect, and phono3py's Boltzmann equation, with our own sum over the three lowest branches. HSE06 and PBEsol take part of their force constants from r²SCAN, so the three aren't independent. Scattering by free carriers is left out, and for dopants that give them the measured added resistivity is typically four times r²SCAN's. For other impurities r²SCAN's is typically off by a factor of 1.6, either way. Both missed our pass mark of 1.5. Defects nearly always lower the conductivity, so the tally of signs says little here."], "members": [{"member": "4H-SiC", "note": "It's at 2a (0, 0, 0.1874).", "r²SCAN": 5.51, "HSE06": 5.38, "PBEsol": 5.61}, {"member": "3C-SiC", "r²SCAN": 4.66, "HSE06": 4.49, "PBEsol": 4.74}, {"member": "diamond", "r²SCAN": 1.68, "HSE06": 1.58, "PBEsol": 1.65}], "agreement": {"all methods": {"on_each_member's_sign": {"agree": 3, "disagree": 0}, "on_each_pair's_order": {"agree": 3, "disagree": 0}}, "HSE06 against r²SCAN": {"on_each_member's_sign": {"agree": 3, "disagree": 0}, "on_each_pair's_order": {"agree": 3, "disagree": 0}, "mean_difference": -0.133, "mean_absolute_difference_as_percent_of_the_mean_size": 3.4, "mean_absolute_difference_in_changes_between_members_as_percent_of_their_mean_size": 1.8}, "PBEsol against r²SCAN": {"on_each_member's_sign": {"agree": 3, "disagree": 0}, "on_each_pair's_order": {"agree": 3, "disagree": 0}, "mean_difference": 0.05, "mean_absolute_difference_as_percent_of_the_mean_size": 1.8, "mean_absolute_difference_in_changes_between_members_as_percent_of_their_mean_size": 3.4}}}, {"quantity": "the fall in the conductivity, as a mean over directions, at 300 K with 1e20 defects per cm³, in per cent", "methods_and_checks": ["Each value is from VASP's force constants in that method, our T-matrix for one defect, and phono3py's Boltzmann equation, with our own sum over the three lowest branches. HSE06 and PBEsol take part of their force constants from r²SCAN, so the three aren't independent. Scattering by free carriers is left out, and for dopants that give them the measured added resistivity is typically four times r²SCAN's. For other impurities r²SCAN's is typically off by a factor of 1.6, either way. Both missed our pass mark of 1.5. Defects nearly always lower the conductivity, so the tally of signs says little here."], "members": [{"member": "4H-SiC", "note": "It's at 2a (0, 0, 0.1874).", "r²SCAN": 69.4, "HSE06": 70.9, "PBEsol": 69.9}, {"member": "3C-SiC", "r²SCAN": 69.0, "HSE06": 69.9, "PBEsol": 68.7}, {"member": "diamond", "r²SCAN": 79.1, "HSE06": 79.9, "PBEsol": 78.6}], "agreement": {"margin": 1.0, "all methods": {"on_each_member's_sign": {"agree": 3, "disagree": 0}, "on_each_pair's_order": {"agree": 2, "disagree": 0, "too_close_to_tell": 1}}, "HSE06 against r²SCAN": {"on_each_member's_sign": {"agree": 3, "disagree": 0}, "on_each_pair's_order": {"agree": 2, "disagree": 0, "too_close_to_tell": 1}, "mean_difference": 1.07, "mean_absolute_difference_as_percent_of_the_mean_size": 1.5, "mean_absolute_difference_in_changes_between_members_as_percent_of_their_mean_size": 6.9}, "PBEsol against r²SCAN": {"on_each_member's_sign": {"agree": 3, "disagree": 0}, "on_each_pair's_order": {"agree": 2, "disagree": 0, "too_close_to_tell": 1}, "mean_difference": -0.1, "mean_absolute_difference_as_percent_of_the_mean_size": 0.6, "mean_absolute_difference_in_changes_between_members_as_percent_of_their_mean_size": 9.9}}}, {"quantity": "the guest's mean stiffness against being moved alone, as a change in per cent from that of the atom that it replaces", "methods_and_checks": ["Each value is from VASP's force constants in that method, our T-matrix for one defect, and phono3py's Boltzmann equation, with our own sum over the three lowest branches. HSE06 and PBEsol take part of their force constants from r²SCAN, so the three aren't independent. Scattering by free carriers is left out, and for dopants that give them the measured added resistivity is typically four times r²SCAN's. For other impurities r²SCAN's is typically off by a factor of 1.6, either way. Both missed our pass mark of 1.5."], "members": [{"member": "4H-SiC", "note": "It's at 2a (0, 0, 0.1874).", "r²SCAN": 17.0, "HSE06": 11.0, "PBEsol": 15.0}, {"member": "3C-SiC", "r²SCAN": 18.0, "HSE06": 12.0, "PBEsol": 15.0}, {"member": "diamond", "r²SCAN": 21.0, "HSE06": 14.0, "PBEsol": 18.0}], "agreement": {"margin": 2.0, "all methods": {"on_each_member's_sign": {"agree": 3, "disagree": 0}, "on_each_pair's_order": {"agree": 1, "disagree": 0, "too_close_to_tell": 2}}, "HSE06 against r²SCAN": {"on_each_member's_sign": {"agree": 3, "disagree": 0}, "on_each_pair's_order": {"agree": 1, "disagree": 0, "too_close_to_tell": 2}, "mean_difference": -6.33, "mean_absolute_difference_as_percent_of_the_mean_size": 33.9, "mean_absolute_difference_in_changes_between_members_as_percent_of_their_mean_size": 25.0}, "PBEsol against r²SCAN": {"on_each_member's_sign": {"agree": 3, "disagree": 0}, "on_each_pair's_order": {"agree": 2, "disagree": 0, "too_close_to_tell": 1}, "mean_difference": -2.67, "mean_absolute_difference_as_percent_of_the_mean_size": 14.3, "mean_absolute_difference_in_changes_between_members_as_percent_of_their_mean_size": 25.0}}}]}